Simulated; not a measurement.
{"series": "Guests put into the same voids of amorphous Ta₄N₅, in which only the guest changes", "guest": "Zn", "host": "amorphous Ta₄N₅", "what": "One extra Zn atom, put in turn into each cell's roomiest void and the roomiest that lies 4.5 Å or more from that, and the lowest way that was found out of the place in which it comes to rest. That can be the site of a host atom, which it has pushed away. These are single hops, often uphill or with neighbours moving too, and not a path across the film.", "method": "Plane-wave PAW DFT in our DFT code, in neutral cells at the host's own lattice, with a Gaussian smearing of 0.1 eV and no vibrational terms. r²SCAN relaxed the atoms to about 0.025 eV/Å, and ran climbing-image elastic bands to 0.06, at the one k-point (¼, ¼, ¼) and without the program's default test that a top has only one unstable direction. Its energies are single points with a search for lower electronic states, on a shifted 2×2×2 mesh, with a smooth cutoff centred on 510 eV, and are extrapolated to no smearing. PBEsol and RPBE have the same structures, scaled to the host's volume in that functional, with no relaxation or search of their own, so a very low barrier can come out negative. They start from r²SCAN's state, or for a foreign guest from V to Ni afresh, with a moment on it.", "search": "The learned potential PET-MAD-S 1.6 let the guest fall, up to six times, to any lower state that it found within 2 Å or behind a barrier under 0.3 eV. It then pulled it in up to 16 directions until it rested in a well 2 Å or more away, and relaxed up to six of those paths. r²SCAN ran up to four of the lowest. From r²SCAN's start, another learned potential then made bands to up to 32 points around the guest, and r²SCAN ran up to three of the lowest. Where r²SCAN met a lower start, both searches proposed again from there, for up to six rounds in all. r²SCAN's lowest band from the last start that moves the guest 1.8 Å or more is given, with any that ends in a well preferred.", "definitions": "The solution energy is the cell's with the guest, less the host's and that of an atom of the guest's element. Where the host relaxed to a lower state once the guest was taken out, that state is the reference (host_settled_by_eV). The barrier is the path's top over its start, and the top over the element is the sum of those two. Any settling of the glass along the path counts in its top and end. An element's reference is its crystal, relaxed in each functional: hexagonal close-packed Zn. A rate is (kT/h) exp(−barrier/kT), with that prefactor assumed, for a guest that is already at the start. It ignores the hop back, and so is no rate of diffusion. Neighbours lie within 0.45 Å of the sum of the two covalent radii. Charges and volumes are Bader's, and are null where the program warned of unstable basins at or beside the guest, and for Be, whose charges proved erratic. Moments are Hirshfeld's, and in a host that is otherwise no magnet a small one on the cell alone may be an artefact. atoms_near lists those within 3.6 Å of the guest, by their x, y and z from it in Å. band is at the one k-point, and gives each image's distance of the guest from its start in Å, and its energy in eV. Of the other bands, an unfinished one was usually stopped as too high, so its top is no saddle, and one to no well ends under 0.05 eV below its top. band's_warnings are the program's own codes. estimated_change_at_a_relaxed_volume_eV comes from the pressures and the bulk modulus, and isn't included in any value.", "lab_check": "This missed its check. It rests on three loose measurements of Cu's activation energy, with a mark of 25% on average. The last probably includes the energy of solution, and our mean top over the element is 58% under it. We found no value that we could use for amorphous Ta–N, Ta–Si–N, Ti–Si–N, W–N or a carbide. In 32 scored cases in metallic glasses the same barrier was on average 53% off, and too low in all. So these single hops' barriers and rates shouldn't be taken for those of long-range diffusion. No solution energy was checked.", "known_errors": "Sites differ, so in nitrides and carbides a case's mean solution energy has a standard error of about 0.24 eV (34% of its typical size), and its mean barrier one of 0.23 eV (18%). In other hosts those are 0.16 eV (26%) and 0.18 eV (16%). A missed path leaves a barrier too high, and a missed site leaves a solution energy too high and usually its barrier too low. A settling of the glass that no run exposed counts as binding, and leaves a solution energy too low. The later rounds of the search lowered the first round's top by over 0.1 eV in 161 of 791 voids. In 5% of hops the motion across the top is chiefly the host's, so the barrier of the guest's own step may differ. In 15 cases, a search twice as hard from another seed moved 90 solution energies by a mean of 0.24 eV (31% of their mean size): 22 down and 14 up by over 0.1 eV, and at worst by 2.0. It moved 88 barriers by a mean of 0.29 eV (22% of their mean size): 22 down and 24 up by over 0.1 eV, and at worst by 2.5. It moved those 15 cases' mean barriers by a mean of 0.16 eV (12% of their mean size). Going from the one k-point to the mesh moved 1309 barriers of voids and vacancies by a mean of 0.05 eV (5% of their mean size), and a 3×3×3 mesh then moved 16 voids' barriers by a mean of 0.02 eV (1% of their mean size). VASP's r²SCAN, on the same structures, differed from 23 barriers by a mean of 0.005 eV (0.5% of their mean size). The test of a top's order left 13 voids' barriers unchanged, 12 of them in metallic glasses. Three more, in trial cells of nitrides, gave no comparison, as the repeat found a lower start. No larger cell was tried.", "the_host": {"cells": "3 periodic cells with no surface, chosen from four or five for a low energy and no strong Bragg peak, though so small a cell can be partly ordered or demixed. Learned potentials quenched them from the melt (NEP89, under 1 GPa, at about 600 K/ps), with springs to keep hot anions from pairing. The learned PET-MAD-S 1.6 annealed each briefly and kept whichever of 330 or more local disturbances, swaps of unlike atoms among them, lowered it, and r²SCAN relaxed it to about zero stress. Such a glass can still settle further, and a deposited film can be more porous, less pure or crystalline.", "atoms_in_a_cell": {"N": 65, "Ta": 52}, "in_r²SCAN_without_spin": {"density_g_cm3": 12.26, "one_cell's_rough_bulk_modulus_GPa": 240, "states_at_the_Fermi_level_per_eV_and_atom": 0.22, "mean_Bader_charges_e": {"N": -1.66, "Ta": 2.08}}}, "over_the_voids": {"solution_energy_eV": {"count": 6, "mean": {"PBEsol": 0.86, "RPBE": 1.3}, "r²SCAN's_range": [0.73], "r²SCAN's_standard_error": 0.12, "methods'_agreement_beyond_0.05_eV": {"on_each_member's_sign": {"agree": 6, "disagree": 0}, "on_each_pair's_order": {"agree": 12, "disagree": 1, "too_close_to_tell": 2}}}, "barrier_eV": {"count": 6, "mean": {"PBEsol": 0.91, "RPBE": 0.98}, "r²SCAN's_range": [0.77, 1.47], "r²SCAN's_standard_error": 0.11, "methods'_agreement_beyond_0.05_eV": {"on_each_member's_sign": {"agree": 6, "disagree": 0}, "on_each_pair's_order": {"agree": 12, "disagree": 0, "too_close_to_tell": 3}}}, "top_over_the_element_eV": {"count": 6, "mean": {"r²SCAN": 2.2, "PBEsol": 1.77, "RPBE": 2.28}, "r²SCAN's_range": [1.49], "r²SCAN's_standard_error": 0.18, "methods'_agreement_beyond_0.05_eV": {"on_each_member's_sign": {"agree": 6, "disagree": 0}, "on_each_pair's_order": {"agree": 11, "disagree": 2, "too_close_to_tell": 2}}}}, "voids": [{"cell": 1, "solution_energy_eV": {"r²SCAN": 0.98, "PBEsol": 0.86, "RPBE": 1.18}, "barrier_eV": {"r²SCAN": 1.47, "PBEsol": 1.23, "RPBE": 1.51}, "top_over_the_element_eV": {"r²SCAN": 2.45, "PBEsol": 2.1}, "end_over_start_eV": {"r²SCAN": 1.3, "PBEsol": 1.19, "RPBE": 1.36}, "log10_of_the_hop's_rate_per_s": {"100 °C": {"r²SCAN": -7.0, "PBEsol": -3.8, "RPBE": -7.5, "spread": 3.7}, "400 °C": {"r²SCAN": 2.1, "PBEsol": 3.9, "RPBE": 1.8, "spread": 2.1}}, "in_r²SCAN": {"start's_distance_from_the_void_Å": 2.4, "at_the_start": {"neighbours": {"N": {"count": 2, "shortest_Å": 2.03, "mean_Å": 2.13}, "Ta": {"count": 7, "shortest_Å": 2.61, "mean_Å": 2.83}}, "charge_e": 0.29, "volume_Å³": 13.0, "moment_μB": 0.0}, "host_atoms_displaced_over_1_Å_at_the_start": {}, "rise_in_the_cell's_pressure_on_insertion_GPa": 1.4, "estimated_change_at_a_relaxed_volume_eV": {"solution_energy": -0.03, "barrier": 0.03}, "at_the_top": {"neighbours": {"N": {"count": 4, "shortest_Å": 1.94, "mean_Å": 2.02}, "Ta": {"count": 7, "shortest_Å": 2.73, "mean_Å": 3.05}}, "charge_e": 1.07, "volume_Å³": 9.9, "moment_μB": 0.0}, "moving_most_across_the_top": "Ta, 3.2 Å from the guest", "at_the_end": {"neighbours": {"N": {"count": 4, "shortest_Å": 1.95, "mean_Å": 2.06}, "Ta": {"count": 5, "shortest_Å": 2.82, "mean_Å": 3.13}}, "charge_e": 1.17, "volume_Å³": 9.9, "moment_μB": 0.0}, "jump_Å": 2.33, "neighbours_left_behind": 6, "other_atoms_that_moved_over_1_Å": ["Ta 2.3"], "band": [[0.0, 0.0], [0.7, 0.52], [1.3, 1.01], [1.5, 1.43], [1.6, 1.33], [1.7, 1.11], [2.0, 1.25], [2.2, 1.14], [2.3, 1.35], [2.3, 1.27]], "band's_warnings": ["neb_end_point"], "other_bands'_tops_eV": ["1.43", "2.35 (unfinished)", "5.25 (unfinished)", "3.99 (unfinished)"], "moved_with_spin": false, "rise_in_the_cell's_pressure_from_start_to_top_GPa": -1.23}}, {"cell": 1, "solution_energy_eV": {"r²SCAN": 1.21, "RPBE": 1.49}, "barrier_eV": {"r²SCAN": 1.31, "PBEsol": 1.2, "RPBE": 1.18}, "top_over_the_element_eV": {"r²SCAN": 2.52, "PBEsol": 2.22, "RPBE": 2.67}, "end_over_start_eV": {"r²SCAN": 1.16, "PBEsol": 0.97, "RPBE": 1.06}, "log10_of_the_hop's_rate_per_s": {"100 °C": {"r²SCAN": -4.8, "PBEsol": -3.4, "RPBE": -3.0, "spread": 1.8}, "400 °C": {"r²SCAN": 3.4, "PBEsol": 4.1, "RPBE": 4.3, "spread": 0.9}}, "host_settled_by_eV": {"r²SCAN": 0.03}, "in_r²SCAN": {"start's_distance_from_the_void_Å": 0.5, "at_the_start": {"neighbours": {"N": {"count": 4, "shortest_Å": 2.02, "mean_Å": 2.12}, "Ta": {"count": 6, "shortest_Å": 2.71, "mean_Å": 2.97}}, "charge_e": 1.03, "volume_Å³": 10.7, "moment_μB": 0.0, "atoms_near": "N -1.30 1.52 0.29; N -1.45 -1.40 0.07; N 1.58 1.27 0.47; N 0.67 -1.31 1.86; Ta 0.32 -2.67 0.35; N 2.24 -1.44 -0.89; Ta 0.19 2.46 1.43; N 0.23 1.89 -2.19; Ta -1.86 1.41 -1.81; Ta 2.88 0.50 -0.86; N 0.14 1.10 2.85; N 0.07 -2.55 -1.69; Ta -2.72 0.49 1.37; Ta 2.06 0.23 2.37; Ta -1.95 -2.24 -1.78; N -2.82 -0.46 -2.04"}, "host_atoms_displaced_over_1_Å_at_the_start": {}, "rise_in_the_cell's_pressure_on_insertion_GPa": 0.77, "estimated_change_at_a_relaxed_volume_eV": {"solution_energy": -0.02, "barrier": -0.01}, "at_the_top": {"neighbours": {"N": {"count": 3, "shortest_Å": 1.94, "mean_Å": 2.03}, "Ta": {"count": 5, "shortest_Å": 2.48, "mean_Å": 2.72}}, "charge_e": 0.6, "volume_Å³": 11.8, "moment_μB": 0.0, "atoms_near": "N 1.52 0.21 -1.18; N 0.60 -1.60 1.06; N -1.38 -1.23 -1.12; Ta -1.58 -1.48 1.21; Ta 0.71 2.04 -1.35; N -2.41 0.34 0.75; Ta 2.28 -1.41 -0.24; Ta -1.33 2.15 1.01; N -1.37 2.05 -1.21; N 0.84 2.91 0.50; Ta -2.90 0.19 -1.23; N -1.07 -0.59 3.02; N 2.79 -0.63 1.90; N 1.39 -3.00 -1.00; N 0.28 1.24 -3.31"}, "moving_most_across_the_top": "the guest", "at_the_end": {"neighbours": {"N": {"count": 4, "shortest_Å": 1.91, "mean_Å": 2.03}, "Ta": {"count": 6, "shortest_Å": 2.65, "mean_Å": 2.87}}, "charge_e": 1.01, "volume_Å³": 9.7, "moment_μB": 0.0}, "jump_Å": 3.47, "neighbours_left_behind": 9, "other_atoms_that_moved_over_1_Å": [], "band": [[0.0, 0.0], [0.7, 0.16], [1.5, 0.47], [2.2, 0.83], [2.9, 1.26], [3.5, 1.15], [4.2, 0.85], [5.1, 0.17], [4.8, 0.36], [3.9, 1.07], [3.5, 1.13]], "band's_warnings": ["neb_end_point"], "other_bands'_tops_eV": ["1.26", "1.26", "1.73 (unfinished)", "2.38 (unfinished)"], "proposed_paths_that_gave_no_band": 1, "moved_with_spin": false, "rise_in_the_cell's_pressure_from_start_to_top_GPa": 0.25}}, {"cell": 2, "doubts": ["Some of these results are doubtful; see the notes after them."], "solution_energy_eV": {"r²SCAN": 0.73, "PBEsol": 0.53, "RPBE": 0.9}, "barrier_eV": {"r²SCAN": 0.77, "PBEsol": 0.42, "RPBE": 0.74}, "top_over_the_element_eV": {"r²SCAN": 1.49, "PBEsol": 0.94, "RPBE": 1.63}, "end_over_start_eV": {"r²SCAN": 0.69, "PBEsol": 0.31, "RPBE": 0.75}, "log10_of_the_hop's_rate_per_s": {"100 °C": {"r²SCAN": 2.6, "PBEsol": 7.3, "RPBE": 3.0, "spread": 4.7}, "400 °C": {"r²SCAN": 7.4, "PBEsol": 10.0, "RPBE": 7.6, "spread": 2.6}}, "host_settled_by_eV": {"r²SCAN": 0.7}, "in_r²SCAN": {"start's_distance_from_the_void_Å": 0.9, "at_the_start": {"neighbours": {"N": {"count": 1, "shortest_Å": 1.95, "mean_Å": 1.95}, "Ta": {"count": 7, "shortest_Å": 2.56, "mean_Å": 2.93}}, "charge_e": 0.16, "volume_Å³": 14.7, "moment_μB": 0.0, "atoms_near": "N 0.28 1.79 0.70; Ta 1.69 -0.85 -1.72; N -0.87 -0.82 -2.44; Ta -0.04 1.03 2.63; Ta -0.83 -2.57 -0.89; N -0.56 -2.52 1.21; Ta 1.55 -1.95 1.42; Ta 1.51 2.20 -1.22; N -2.63 1.18 -0.78; N -2.61 -1.63 -0.12; N 1.34 -0.36 2.77; Ta -1.52 2.75 0.06; N 2.89 -1.39 -0.14; N -1.94 0.40 2.53; N 1.27 0.95 -2.81; Ta -2.22 -1.54 1.96; N -0.42 3.10 -1.63"}, "host_atoms_displaced_over_1_Å_at_the_start": {"Ta": 1}, "rise_in_the_cell's_pressure_on_insertion_GPa": 0.86, "estimated_change_at_a_relaxed_volume_eV": {"solution_energy": 0.0, "barrier": 0.0}, "at_the_top": {"neighbours": {"N": {"count": 3, "shortest_Å": 2.02, "mean_Å": 2.12}, "Ta": {"count": 6, "shortest_Å": 2.59, "mean_Å": 2.76}}, "charge_e": 0.38, "volume_Å³": 11.9, "moment_μB": 0.0}, "moving_most_across_the_top": "the guest", "at_the_end": {"neighbours": {"N": {"count": 4, "shortest_Å": 2.03, "mean_Å": 2.13}, "Ta": {"count": 7, "shortest_Å": 2.6, "mean_Å": 2.87}}, "charge_e": 0.47, "volume_Å³": 11.4, "moment_μB": 0.0}, "jump_Å": 2.17, "neighbours_left_behind": 3, "other_atoms_that_moved_over_1_Å": [], "band": [[0.0, 0.0], [0.1, 0.18], [0.1, 0.15], [0.8, 0.29], [1.5, 0.64], [1.9, 0.83], [2.2, 0.67]], "other_bands'_tops_eV": ["0.85", "2.15 (unfinished)", "2.15 (unfinished)", "4.10 (unfinished)", "4.65 (unfinished)"], "moved_with_spin": false, "rise_in_the_cell's_pressure_from_start_to_top_GPa": -0.71}, "notes_on_the_results": {"doubts": ["The host settled by 0.7 eV around this guest, so its cell is no longer quite the one that other guests met."]}}, {"cell": 2, "solution_energy_eV": {"PBEsol": 1.33, "RPBE": 1.68}, "barrier_eV": {"PBEsol": 1.05, "RPBE": 0.93}, "top_over_the_element_eV": {"PBEsol": 2.37, "RPBE": 2.61}, "end_over_start_eV": {"PBEsol": 0.05, "RPBE": 0.16}, "log10_of_the_hop's_rate_per_s": {"100 °C": {"r²SCAN": -1.8, "PBEsol": -1.3, "RPBE": 0.3, "spread": 2.1}, "400 °C": {"r²SCAN": 5.0, "PBEsol": 5.3, "RPBE": 6.2, "spread": 1.2}}, "in_r²SCAN": {"start's_distance_from_the_void_Å": 0.3, "at_the_start": {"neighbours": {"N": {"count": 1, "shortest_Å": 2.06, "mean_Å": 2.06}, "Ta": {"count": 7, "shortest_Å": 2.53, "mean_Å": 2.75}}, "charge_e": -0.16, "volume_Å³": 13.9, "moment_μB": 0.0}, "host_atoms_displaced_over_1_Å_at_the_start": {}, "rise_in_the_cell's_pressure_on_insertion_GPa": 1.25, "estimated_change_at_a_relaxed_volume_eV": {"solution_energy": -0.03, "barrier": -0.08}, "at_the_top": {"neighbours": {"N": {"count": 2, "shortest_Å": 1.86, "mean_Å": 1.96}, "Ta": {"count": 6, "shortest_Å": 2.57, "mean_Å": 2.8}}, "charge_e": 0.32, "volume_Å³": 13.2, "moment_μB": 0.0, "atoms_near": "N 0.61 -0.47 1.69; N -0.66 1.89 -0.44; N -2.36 -0.07 0.35; Ta 1.04 1.21 -2.01; Ta -1.91 0.52 -1.66; Ta -1.59 -2.10 -0.04; Ta 2.45 -0.73 0.80; N 2.55 0.78 -0.64; N -1.54 -1.49 -2.04; Ta -2.22 1.91 0.91; Ta 0.59 3.19 0.45; N 1.57 -2.79 0.73; Ta 0.05 0.50 3.35; Ta 0.33 -2.38 2.47; N 0.80 2.35 2.40; N -1.75 1.32 2.73; N -1.70 -2.11 2.36"}, "moving_most_across_the_top": "N, 1.9 Å from the guest", "at_the_end": {"neighbours": {"N": {"count": 3, "shortest_Å": 2.08, "mean_Å": 2.13}, "Ta": {"count": 8, "shortest_Å": 2.59, "mean_Å": 2.92}}, "charge_e": 0.3, "volume_Å³": 13.8, "moment_μB": 0.0}, "jump_Å": 2.38, "neighbours_left_behind": 4, "other_atoms_that_moved_over_1_Å": ["N 1.4"], "band": [[0.0, 0.0], [0.3, 0.43], [1.3, 0.84], [1.7, 0.84], [1.9, 1.1], [2.2, 0.48], [2.4, 0.33]], "other_bands'_tops_eV": ["1.57", "2.44 (unfinished)", "2.67 (unfinished)", "3.05 (unfinished)"], "moved_with_spin": false, "rise_in_the_cell's_pressure_from_start_to_top_GPa": 1.25}}, {"cell": 3, "solution_energy_eV": {"PBEsol": 0.69, "RPBE": 1.23}, "barrier_eV": {"PBEsol": 0.85, "RPBE": 0.83}, "top_over_the_element_eV": {"PBEsol": 1.54, "RPBE": 2.05}, "end_over_start_eV": {"PBEsol": 0.79, "RPBE": 0.54}, "log10_of_the_hop's_rate_per_s": {"100 °C": {"r²SCAN": -2.0, "PBEsol": 1.4, "RPBE": 1.7, "spread": 3.7}, "400 °C": {"r²SCAN": 4.9, "PBEsol": 6.8, "RPBE": 7.0, "spread": 2.1}}, "in_r²SCAN": {"start's_distance_from_the_void_Å": 0.2, "at_the_start": {"neighbours": {"N": {"count": 3, "shortest_Å": 2.11, "mean_Å": 2.21}, "Ta": {"count": 6, "shortest_Å": 2.71, "mean_Å": 2.97}}, "charge_e": 0.48, "volume_Å³": 13.5, "moment_μB": 0.0}, "host_atoms_displaced_over_1_Å_at_the_start": {}, "rise_in_the_cell's_pressure_on_insertion_GPa": 0.92, "estimated_change_at_a_relaxed_volume_eV": {"solution_energy": -0.01, "barrier": -0.05}, "at_the_top": {"neighbours": {"N": {"count": 2, "shortest_Å": 2.27, "mean_Å": 2.31}, "Ta": {"count": 6, "shortest_Å": 2.74, "mean_Å": 2.99}}, "charge_e": 0.21, "volume_Å³": 16.3, "moment_μB": 0.0}, "moving_most_across_the_top": "the guest", "at_the_end": {"neighbours": {"N": {"count": 1, "shortest_Å": 2.02, "mean_Å": 2.02}, "Ta": {"count": 6, "shortest_Å": 2.64, "mean_Å": 2.87}}, "charge_e": 0.02, "volume_Å³": 16.3, "moment_μB": 0.0}, "jump_Å": 2.1, "neighbours_left_behind": 5, "other_atoms_that_moved_over_1_Å": ["N 1.5"], "band": [[0.0, 0.0], [0.1, 0.22], [0.2, 0.52], [0.2, 0.86], [0.3, 0.95], [0.6, 0.94], [1.1, 1.05], [1.7, 0.97], [2.1, 0.81]], "other_bands'_tops_eV": ["1.84 (unfinished)"], "moved_with_spin": false, "rise_in_the_cell's_pressure_from_start_to_top_GPa": 0.95}}, {"cell": 3, "solution_energy_eV": {"r²SCAN": 1.06, "PBEsol": 0.77, "RPBE": 1.32}, "barrier_eV": {"r²SCAN": 0.88, "PBEsol": 0.7, "RPBE": 0.69}, "top_over_the_element_eV": {"r²SCAN": 1.93, "PBEsol": 1.47, "RPBE": 2.02}, "end_over_start_eV": {"r²SCAN": 0.61, "PBEsol": 0.51, "RPBE": 0.45}, "log10_of_the_hop's_rate_per_s": {"100 °C": {"r²SCAN": 1.1, "PBEsol": 3.5, "RPBE": 3.5, "spread": 2.4}, "400 °C": {"r²SCAN": 6.6, "PBEsol": 7.9, "RPBE": 7.9, "spread": 1.3}}, "in_r²SCAN": {"start's_distance_from_the_void_Å": 1.5, "at_the_start": {"neighbours": {"N": {"count": 4, "shortest_Å": 1.94, "mean_Å": 2.06}, "Ta": {"count": 5, "shortest_Å": 2.68, "mean_Å": 2.87}}, "charge_e": 1.01, "volume_Å³": 10.7, "moment_μB": 0.0, "atoms_near": "N -0.34 -1.53 -1.15; N -0.44 -0.24 1.95; N 1.99 -0.36 0.53; N -1.38 0.85 -1.48; Ta 1.43 0.48 2.21; Ta -1.94 2.02 0.30; Ta 0.11 -0.36 -2.82; Ta -2.41 -1.03 -1.38; N -0.18 2.97 -0.31; Ta 1.85 -2.34 -0.59; N 0.55 -2.97 0.87; N 2.35 -0.77 -2.19; N 1.01 1.65 -2.74; Ta -0.11 -2.22 2.57; N -3.38 0.37 0.11; N 1.20 2.49 2.04"}, "host_atoms_displaced_over_1_Å_at_the_start": {}, "rise_in_the_cell's_pressure_on_insertion_GPa": 0.79, "estimated_change_at_a_relaxed_volume_eV": {"solution_energy": -0.01, "barrier": 0.0}, "at_the_top": {"neighbours": {"N": {"count": 3, "shortest_Å": 1.91, "mean_Å": 2.0}, "Ta": {"count": 7, "shortest_Å": 2.67, "mean_Å": 2.97}}, "charge_e": 0.89, "volume_Å³": 10.4, "moment_μB": 0.0}, "moving_most_across_the_top": "the guest", "at_the_end": {"neighbours": {"N": {"count": 3, "shortest_Å": 2.01, "mean_Å": 2.06}, "Ta": {"count": 7, "shortest_Å": 2.65, "mean_Å": 2.9}}, "charge_e": 0.57, "volume_Å³": 11.1, "moment_μB": 0.0}, "jump_Å": 2.72, "neighbours_left_behind": 6, "other_atoms_that_moved_over_1_Å": [], "band": [[0.0, 0.0], [0.5, 0.27], [1.1, 0.63], [1.6, 0.7], [2.2, 0.73], [2.5, 0.87], [2.7, 0.66]], "other_bands'_tops_eV": ["1.67 (unfinished)", "2.18 (unfinished)", "2.26 (unfinished)"], "moved_with_spin": false, "rise_in_the_cell's_pressure_from_start_to_top_GPa": 0.15}}], "run_times": ["a search for paths on the learned potential PET-MAD-S 1.6 (118 atoms): 5,903 s on 16 vCPUs (AMD EPYC).", "r²SCAN relaxations and elastic bands in our DFT code, for a guest in a void, 15 runs (118 atoms): 25 to 160 s each on one H200.", "searches for saddles and their ends with a learned potential, and not DFT, 6 runs (118 atoms): 44 to 135 s each on one shared H100.", "a search for paths on the learned potential PET-MAD-S 1.6, 3 runs (118 atoms): 1,498 to 2,429 s each on 4 vCPUs (AMD EPYC).", "searches for lower electronic states, and single points in r²SCAN, PBEsol and RPBE, in our DFT code, 9 runs (117 to 118 atoms): 41 to 116 s each on one H200.", "r²SCAN relaxation of an element's crystal in our DFT code (2 atoms): 9 s on 8 vCPUs (AMD EPYC).", "PBEsol relaxation of an element's crystal in our DFT code (2 atoms): 6 s on 8 vCPUs (AMD EPYC).", "RPBE relaxation of an element's crystal in our DFT code (2 atoms): 7 s on 8 vCPUs (AMD EPYC).", "searches for lower electronic states, and single points in r²SCAN, PBEsol and RPBE, in our DFT code, 2 runs (117 atoms): 46 to 49 s each on one H100."]}